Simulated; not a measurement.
{"formula": "LaPd4Ga2Al", "space_group": "R-3m", "property": "orbital make-up of the electronic states", "method": {"name": "r²SCAN, with Löwdin's projections of the states", "program": "our DFT code", "known_error": "In our tests on 61 crystals, our DFT code and VASP agreed within 0.05 eV on a centre and 1 point on a share nine times in ten, but another choice of orbitals often changes a share by 10 to 60% of itself, and typically moves a centre by 0.1 eV, or by 0.3 for an early metal's d and 0.7 for a metal's p."}, "notes": ["Our DFT code projects the states on free atoms' orbitals, made orthogonal by Löwdin's method, and our own script averages over energy, so counts and shares are approximate.", "A shell's centre is the mean energy of the middle 80% of its filled states, over all its element's atoms, and its marks are the means around their 10% and 90% points. Its count includes its share of the bonds, so a formally empty shell has one too.", "Energies are from the Fermi level, and states are counted down to −12 eV, or −17 for La 5d, Ga 4s, Ga 4p and Al 3p. A shell may have gaps between its marks, so its centre is a mean and needn't be a level. Weight in a distant band can pull a mark far out, and the centre too.", "Densities of states are of both spins, and are converged to about 5%, except beside narrow peaks and in dips. Those at the Fermi level are averaged over about 0.1 eV, so beside a steep edge they take in its tail.", "The rest of the states lies in shells that aren't named, such as most elements' outer s, or in no orbital, as between the atoms. Most metals' empty p shells aren't projected on, so their neighbours' counts and shares take in part of that weight.", "The d shell of La is wide enough to take in part of the neighbours' states, so its weight in the filled states and at the Fermi level can be too high.", "The f shell of La is empty in the free atom, so its count is mixed in from other states, and its weight in the filled states and at the Fermi level depends much on the projection."], "values": {"filled_shells": {"La 5d": {"electrons_per_atom": 2.0, "centre_eV": -2.1, "lower_mark_eV": -5.5, "upper_mark_eV": -0.3}, "La 4f": {"electrons_per_atom": 0.2, "centre_eV": -1.93, "lower_mark_eV": -4.4, "upper_mark_eV": -0.2}, "Pd 4d": {"electrons_per_atom": 9.3, "centre_eV": -3.67, "lower_mark_eV": -5.4, "upper_mark_eV": -2.3}, "Ga 4s": {"electrons_per_atom": 1.1, "centre_eV": -6.95, "lower_mark_eV": -8.8, "upper_mark_eV": -2.0}, "Ga 4p": {"electrons_per_atom": 2.2, "centre_eV": -3.22, "lower_mark_eV": -6.4, "upper_mark_eV": -0.5}, "Al 3p": {"electrons_per_atom": 2.0, "centre_eV": -4.58, "lower_mark_eV": -8.2, "upper_mark_eV": -0.8}}, "states_at_the_fermi_level_per_eV_per_atom": 0.5, "mean_states_per_eV_per_atom_in_ranges_from_the_fermi_level": {"−1.5 to 0 eV": 0.41, "−0.3 to 0 eV": 0.45, "0 to 0.3 eV": 0.5, "0 to 1.5 eV": 0.45}, "shares_at_the_fermi_level_percent": {"Ga 4p": 26, "Pd 4d": 24, "La 5d": 22, "Al 3p": 8, "Ga 4s": 4, "La 4f": 2, "the rest": 16}, "states_at_the_fermi_level_per_eV_per_atom_of_its_element": {"La 5d": 0.86, "La 4f": 0.084, "Pd 4d": 0.24, "Ga 4s": 0.073, "Ga 4p": 0.51, "Al 3p": 0.31}}, "structure": {"cell": {"a": 4.302, "c": 26.456}, "sites": [["La", "3a", 0, 0, 0], ["Pd", "6c", 0, 0, 0.1367], ["Pd", "6c", 0, 0, 0.4061], ["Ga", "6c", 0, 0, 0.2397], ["Al", "3b", 0, 0, 0.5]], "relaxed_in": "r²SCAN", "starting_structure": "a calculated one from the Alexandria database"}, "ground_state": {"method": "r²SCAN", "program": "our DFT code", "energy_above_hull_meV_per_atom": 61, "magnetic_order": "none"}, "notes_on_the_results": {"notes": ["Within 1.5 eV of the Fermi level the density of states, per eV and atom and averaged over about 0.1 eV, is highest (0.53) at +0.05 eV. Within 1.5 eV of the Fermi level it is lowest (0.26) at the lower end of that range."]}, "run_times": {"this_property": ["Our DFT code, r²SCAN single point with density of states (8 atoms, 10×10×10 k-mesh, 18×18×18 k-mesh for the density of states): 32 s on 16 vCPUs (AMD EPYC)."]}}